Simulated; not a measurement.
{"formula": "Ti2TaRh3", "space_group": "P4/mmm", "property": "optical response and colour of a metal", "method": {"name": "r²SCAN", "program": "dft", "known_error": "In our tests on 21 metals, its reflectance near 633 nm missed the measured one by 4 percentage points in the median, but by 19 to 28 in copper, TiN and AuAl₂, and in an earlier test by 38 in VN."}, "notes": ["The spectrum is that of independent particles, without local fields or spin–orbit coupling. The free electrons' damping isn't calculated, but taken as 0.1 eV. The transitions between bands are smeared by 0.1 eV, and their lifetimes, which would smooth peaks and dips, are left out.", "A reflectance is a flat surface's at normal incidence, and the colour is that of its mirror reflection in daylight. They and ε are means over polarisations. The film is free-standing and has that mean ε, and the sunlight is AM1.5G. The sphere is far smaller than the wavelength, and a value for a range is a mean over photon energy. The dip is the lowest clear local minimum from 390 to 750 nm, and its place is only rough.", "The lowest plasmon is taken as the first energy at which ε₁ rises through zero with an ε₂ under 2, or under 5 if that zero is sharp. The strongest peak of energy loss can lie far higher. Over 8 eV ε₁ often grazes zero, so the plasmon can be many eV wide, and another zero could have counted. Its energy hasn't been tested against measurement."], "values": {"unscreened_plasma_energy_of_free_electrons_eV": 5.0, "least_unscreened_plasma_energy_over_polarisations_eV": 4.8, "polarisation_of_plasmon_and_onset": "none, as they are those of the mean ε", "lowest_plasmon_eV": 12.09, "interband_onset_eV": null, "reflectance_percent": {"450 nm": 51, "550 nm": 53, "633 nm": 54, "650 nm": 55}, "permittivity_at_633_nm": {"ε1": 2.3, "ε2": 24}, "dip_in_reflectance": {"wavelength_nm": 460, "reflectance_percent": 51}, "interband_ε2": {"0.5 eV": 76, "0.75 eV": 45, "1 eV": 32, "1.25 eV": 28, "1.5 eV": 27, "2 eV": 24, "3 eV": 20, "5 eV": 13}, "colour_CIELAB": {"L*": 78, "a*": 0, "b*": 2, "C*": 2}, "sunlight_absorbed_by_an_opaque_piece_percent": 40, "daylight_through_a_10_nm_film_percent": 19, "width_of_hyperbolic_range_eV": 0.0, "absorption_of_a_small_sphere_in_water_um2_per_um3": {"400 to 700 nm": 11, "700 to 1350 nm": 5.0}, "mean_interband_ε2_from_800_to_2500_nm": 38}, "structure": {"cell": {"a": 2.917, "c": 10.571}, "sites": [["Ti", "2g", 0, 0, 0.3384], ["Ta", "1a", 0, 0, 0], ["Rh", "1d", 0.5, 0.5, 0.5], ["Rh", "2h", 0.5, 0.5, 0.1825]], "relaxed_in": "r²SCAN", "starting_structure": "a calculated one from the Alexandria database"}, "ground_state": {"method": "r²SCAN", "program": "dft", "energy_above_hull_meV_per_atom": 41, "magnetic_order": "none"}, "notes_on_the_results": {"notes": ["The free electrons' plasma energy is 5.00 eV (5.1 across c and 4.8 along c). The mean ε₁ first rises through zero at 1.39 eV, but with an ε₂ of 28 that is too damped to count as a plasmon. The lowest zero that is sharp, or has little loss, is the plasmon at 12.09 eV.", "The mean ε₂ of the transitions between bands is already over 1 at 0.3 eV, the lowest energy that is looked at, so no onset is given. A clear window, in which it stays under 1 just above the plasmon, is looked for only where the plasmon lies under 5 eV.", "At 633 nm, by axis, ε is 2.2 + 29i across c and 2.5 + 14i along c. Depending on the polarisation, it reflects 59% across c and 45% along c, a contrast of 14 points.", "The absorption of a small sphere of it in water has no strong, clear peak between 0.5 and 5 eV, but rises to 38 μm² per μm³ by 5 eV. The sphere's plasmon needs ε₁ near −3.5 and a small ε₂.", "From 2.28 eV to 4.14 eV, ε₁ is negative for one polarisation and positive for another, and that is the widest of several such stretches. But to count as hyperbolic it has to be larger in size than ε₂ in both, and no such range is 0.05 eV wide. Within that stretch it comes nearest at 3.48 eV, where ε is −4.7 + 18i across c and 6.8 + 21i along c."]}, "run_times": {"this_property": ["r²SCAN single point with independent-particle optics (6 atoms, 676 k-points, 338-point k-mesh for the optics, 105 bands, k·p interpolation between the k-points): 78 s on 4 vCPUs (AMD EPYC)."]}}